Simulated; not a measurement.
{"formula": "Ca3AlSi3", "space_group": "C2/m", "property": "electric field gradients and quadrupole couplings", "method": {"name": "r²SCAN", "program": "dft", "known_error": "In our tests on 74 crystals, 83 quadrupole couplings of various elements lay typically 10% from the measured ones, and within 25% four times in five, though small ones can be far off."}, "notes": ["The gradients are for atoms at rest. Vzz is the tensor's principal value of largest size. A coupling is the size of eQVzz/h, for the isotope's tabulated quadrupole moment Q (Stone, IAEA, INDC(NDS)-0833, 2021). A site's number counts its element's sites in the structure's order."], "caution": "Some of these results are doubtful; see the notes after them.", "values": {"sites": {"Ca1": {"Vzz_1e21_V_per_m2": 1.34, "asymmetry": 0.1, "isotope": "43Ca", "quadrupole_coupling_size_MHz": 1.32, "highest_NQR_line_MHz": 0.283}, "Ca2": {"Vzz_1e21_V_per_m2": -0.87, "asymmetry": 0.62, "isotope": "43Ca", "quadrupole_coupling_size_MHz": 0.855, "highest_NQR_line_MHz": 0.176}, "Ca3": {"Vzz_1e21_V_per_m2": -1.75, "asymmetry": 0.66, "isotope": "43Ca", "quadrupole_coupling_size_MHz": 1.72, "highest_NQR_line_MHz": 0.352}, "Al": {"Vzz_1e21_V_per_m2": 0.32, "asymmetry": 0.56, "Vzz_axis": "at 82° to its shortest bond (to Si)", "isotope": "27Al", "quadrupole_coupling_size_MHz": 1.13, "highest_NQR_line_MHz": 0.321}, "Si1": {"Vzz_1e21_V_per_m2": -1.52, "asymmetry": 0.25}, "Si2": {"Vzz_1e21_V_per_m2": -2.88, "asymmetry": 0.91}, "Si3": {"Vzz_1e21_V_per_m2": -3.27, "asymmetry": 0.53}}}, "structure": {"cell": {"a": 11.026, "b": 4.422, "c": 13.807, "beta": 109.73}, "sites": [["Ca", "4i", 0.0169, 0, 0.38], ["Ca", "4i", 0.1066, 0, 0.9242], ["Ca", "4i", 0.2324, 0, 0.2239], ["Al", "4i", 0.2764, 0, 0.6016], ["Si", "4i", 0.3471, 0, 0.4468], ["Si", "4i", 0.4023, 0, 0.9245], ["Si", "4i", 0.4714, 0, 0.774]], "relaxed_in": "r²SCAN", "starting_structure": "a calculated one from the Alexandria database"}, "ground_state": {"method": "r²SCAN", "program": "dft", "energy_above_hull_meV_per_atom": 31, "magnetic_order": "none"}, "notes_on_the_results": {"notes": ["By Löwdin's projections, Al's p orbital along the axis of Vzz holds 0.73 electrons, and the two across it 0.72 each on average. These counts move charge from anions to cations, so they compare only between sites with like neighbours, and to about 0.03 electron. In our tests an imbalance of under 0.2 electron followed the gradient poorly.", "At Ca1, Ca2, Ca3, Si1, Si2 and Si3, a coarser mesh of k-points may change the gradient by up to a quarter, or by 0.04 × 10²¹ V/m² where it is small.", "Where the asymmetry is near 1, Vzz's sign and axis say little."]}, "run_times": {"this_property": ["r²SCAN single point with electric field gradients, 2 runs (14 atoms): 9 s (288 k-points) and 17 s (735 k-points) on 16 vCPUs (AMD EPYC).", "r²SCAN single point (14 atoms, 288 k-points): 11 s on 16 vCPUs (AMD EPYC).", "Together these used 9.9 vCPU-minutes."]}}